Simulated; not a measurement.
{"formula": "LuCoC2", "space_group": "Amm2", "property": "relaxed structure and ground state", "method": {"name": "optB86b-vdW", "program": "VASP 6.6.1", "in_general": "The crystal is relaxed with density functional theory in VASP, a plane-wave PAW code, using optB86b-vdW, a nonlocal van der Waals functional, with spin. DFT starts from a learned potential's guess (PET-MAD or PET-OMat) where that lies near the starting structure, and from the starting structure too where the guess goes far. A few collinear magnetic orders are tried wherever a moment survives, and the relaxation keeps the starting symmetry unless such an order lowers it. All this is at 0 K, for perfectly ordered crystals, without zero-point energy, spin–orbit coupling or a Hubbard U. VASP gives the energies, forces and stresses, and our own optimiser moves the atoms and the cell, with the stress corrected for the finite cutoff."}, "values": {"volume_Å3_per_atom": 11.26, "density_g_per_cm3": 9.51, "formation_energy_eV_per_atom": -0.406, "band_gap_eV": 0.0, "magnetic_order": "none"}, "structure": {"cell": {"a": 3.41, "b": 4.46, "c": 5.921}, "sites": [["Lu", "2a", 0, 0, 0], ["Co", "2b", 0.5, 0, 0.3827], ["C", "4e", 0.5, 0.1549, 0.6934]], "relaxed_in": "optB86b-vdW", "starting_structure": "a calculated one from the Materials Project", "before_relaxation": {"space_group": "Amm2", "cell": {"a": 3.413, "b": 4.445, "c": 5.909}, "sites": [["Lu", "2a", 0, 0, 0], ["Co", "2b", 0.5, 0, 0.3832], ["C", "4e", 0.5, 0.1548, 0.6931]]}}, "notes_on_the_results": {"notes": ["Relaxed LuCoC₂: space group Amm2, 4 atoms in the primitive cell, 11.26 Å³ per atom, 9.51 g/cm³", "Neighbours: Lu has 8 C (4 at 2.57 and 4 at 2.58 Å) and 6 Co (2 at 2.84 and 4 at 2.89 Å). Co has 4 C (2 at 1.90 and 2 at 1.97 Å) and 6 Lu (2 at 2.84 and 4 at 2.89 Å). C has 1 C at 1.38 Å, 2 Co at 1.90 and 1.97 Å and 4 Lu (2 at 2.57 and 2 at 2.58 Å). The shortest Lu–Lu distance is 3.41 Å and Co–Co 3.41 Å.", "Formation energy: −0.406 eV per atom, from hcp Lu (space group P6_3/mmc), ferromagnetic hcp Co (space group P6_3/mmc) and graphite (space group P6_3/mmc).", "Magnetism: no moments. No lower state came from starting with parallel or opposed spins.", "Band gap (optB86b-vdW): none, so it is a metal. The density of states at the Fermi level, averaged over about 0.1 eV, is 0.41 per eV per atom."]}, "run_times": {"this_calculation": ["VASP, optB86b-vdW single point, 11 runs (light settings): from 28 s (4 atoms, 576 k-points) to 2.3 min (8 atoms, 288 k-points, spin-polarised) on 16 vCPUs, summing to 11 min.", "The learned potential PET-OMat, finite-difference Hessian to precondition DFT's relaxation, 2 runs (4 atoms): 8 s each on 4 vCPUs (Intel Xeon).", "VASP, optB86b-vdW relaxation, 2 runs (4 atoms, 3 steps): 93 s (448 k-points) and 3.9 min (2,304 k-points) on 16 vCPUs (Intel Xeon).", "VASP, optB86b-vdW single point with band energies (4 atoms, 972 k-points, bands at 386 k-points): 77 s on 16 vCPUs (AMD EPYC).", "Together these used 4.9 vCPU-hours."]}}